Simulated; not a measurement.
{"formula": "MgCr2O4", "space_group": "Cmcm", "property": "relaxed structure and ground state", "method": {"name": "SCAN", "program": "VASP 6.6.1", "in_general": "The crystal is relaxed with density functional theory in VASP, a plane-wave PAW code, using SCAN, a meta-GGA functional, with spin. DFT starts from a learned potential's guess (PET-MAD or PET-OMat) where that lies near the starting structure, and from the starting structure too where the guess goes far. A few collinear magnetic orders are tried wherever a moment survives, and the relaxation keeps the starting symmetry unless such an order lowers it. All this is at 0 K, for perfectly ordered crystals, without zero-point energy, spin–orbit coupling, a Hubbard U or long-range dispersion forces. VASP gives the energies, forces and stresses, and our own optimiser moves the atoms and the cell, with the stress corrected for the finite cutoff."}, "caution": "Some of these results are doubtful; see the notes after them.", "structure": {"cell": {"a": 2.836, "b": 9.462, "c": 9.657}, "sites": [["Mg", "4c", 0, 0.113, 0.25], ["Cr", "8f", 0, 0.3678, 0.0713], ["O", "4a", 0, 0, 0], ["O", "4c", 0, 0.4617, 0.25], ["O", "8f", 0, 0.2719, 0.6144]], "relaxed_in": "SCAN", "starting_structure": "a calculated one from the Materials Project", "before_relaxation": {"space_group": "Cmcm", "cell": {"a": 2.926, "b": 9.672, "c": 9.829}, "sites": [["Mg", "4c", 0, 0.1092, 0.25], ["Cr", "8f", 0, 0.3668, 0.0717], ["O", "4a", 0, 0, 0], ["O", "4c", 0, 0.4633, 0.25], ["O", "8f", 0, 0.2703, 0.6136]]}}, "values": {"volume_Å3_per_atom": 9.26, "density_g_per_cm3": 4.93, "formation_energy_eV_per_atom": -2.631, "band_gap_eV": 2.54, "least_direct_gap_eV": 2.64, "magnetic_order": "antiferromagnetic", "net_spin_moment_μB_per_formula_unit": 0.0, "largest_atomic_spin_moment_μB": 2.31}, "notes_on_the_results": {"notes": ["Relaxed MgCr₂O₄: space group Cmcm, 14 atoms in the primitive cell, 9.26 Å³ per atom, 4.93 g/cm³", "Neighbours: Mg has 8 O (2 at 2.02, 4 at 2.22 and 2 at 2.64 Å). Cr has 6 O (1 at 1.94, 2 at 1.98 and 3 at 2.01 Å) [CrO₆ octahedron, angles 83 to 97°]. O1 has 4 Cr at 2.01 Å and 2 Mg at 2.64 Å. O2 has 2 Cr at 1.94 Å and 2 Mg at 2.02 Å. O3 has 3 Cr (2 at 1.98 and 1 at 2.01 Å) and 2 Mg at 2.22 Å. The shortest Mg–Mg distance is 2.84 Å, Cr–Cr 2.84 Å and Mg–Cr 2.96 Å.", "Formation energy: −2.631 eV per atom, from hcp Mg (space group P6_3/mmc), antiferromagnetic bcc Cr (space group Im-3m) and O₂ molecules.", "Magnetism: antiferromagnetic, with no net moment. Spins are opposed in all of the Cr–Cr pairs at 2.84 Å and in all at 2.86 Å. The pairs that O bridges at over 140° are Cr–O–Cr at 4.03 Å (180°), all parallel. The moments within atomic spheres, whose radii are about 0.4 of each atom's shortest bond and so grow with it, are Cr ±2.31 μB.", "This is the lowest state found from 14 collinear starts. On the structure relaxed from parallel spins, rougher runs with fewer k-points give the states these energies in meV per Cr, by the share of Cr–Cr pairs that are opposed: all at 2.87 Å, none at 3.44 Å and none at 4.06 Å, −75; this order (all at 2.87 Å, all at 3.44 Å and none at 4.06 Å), −75; 2/3 at 2.87 Å, none at 3.44 Å and all at 4.06 Å, −71; 2/3 at 2.87 Å, all at 3.44 Å and all at 4.06 Å, −71; parallel, 0. With each relaxed and with the full k-points, this state lies 82 meV per Cr below parallel spins. The order that is lowest in the list has no final run to set against this one, so the pattern of the opposed spins is in doubt. The list leaves out further states, from −46 up.", "Band gap (SCAN): 2.54 eV, indirect. The least direct gap is 2.64 eV. That is in the zone of the magnetic cell, which is twice as large as the crystal's primitive cell and folds its bands."], "on_the_method": {"caveats": ["The order that is lowest in the list has no final run to set against this one, so the pattern of the opposed spins is in doubt."]}}, "run_times": {"this_calculation": ["VASP, SCAN single point, 12 runs (light settings): from 3.1 min (14 atoms, 40 k-points) to 14 min (28 atoms, 20 k-points, spin-polarised) on 4 vCPUs, summing to 94 min.", "VASP, SCAN single point, 7 runs (spin-polarised): from 5.0 min (28 atoms, 24 k-points, light settings) to 20 min (28 atoms, 90 k-points) on 16 vCPUs, summing to 60 min.", "The learned potential PET-OMat, finite-difference Hessian to precondition DFT's relaxation, 2 runs: 9 s (28 atoms) and 11 s (14 atoms) on 4 vCPUs (AMD EPYC).", "VASP, SCAN relaxation, 2 runs (spin-polarised): 7.9 min (14 atoms, 48 k-points, 3 steps) and 28 min (28 atoms, 18 k-points, 4 steps) on 16 vCPUs (AMD EPYC).", "VASP, SCAN single point with band energies (28 atoms, 90 k-points, bands at 150 k-points, spin-polarised): 54 min on 32 vCPUs (AMD EPYC).", "Together these used 60 vCPU-hours."]}}